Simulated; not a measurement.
{"property": "formation energy and charge levels of a defect in a 2D semiconductor or insulator", "host": "monolayer MoS₂ (2H) under 4% biaxial tension", "formula": "MoS2", "defect": "a vacancy on a site of Mo", "symbol": "v_Mo", "series": ["Atoms on a site of Mo, in monolayer MoS₂ under 4% biaxial tension, with what is put in changing", "v_Mo in monolayer MoS₂, with the biaxial strain changing"], "method": "Plane-wave PAW DFT in our DFT code, on a free-standing monolayer that repeats only in its plane, with no symmetry and no vibrations. r²SCAN+rVV10 made 98 rough relaxations in a cell of 48 sites at one k-point, from different sites, remade bonds, random moves and net spins, and from the lowest neutral shapes among 120 relaxations in the learned potential PET-MAD and in another. r²SCAN+rVV10 relaxed the lowest few at each charge in the main cell of 108 sites at Γ, and HSE06, which has no dispersion here, relaxed the lowest few of those, and each charge's shape at the next. r²SCAN+rVV10 also tried HSE06's lowest. rev-vdW-DF2 relaxed only r²SCAN+rVV10's lowest, or failing that HSE06's. Each of these three functionals has its own lattice, which is strained and held. Forces were brought under 0.025 eV/Å. The charges from −2 to +2 were tried. The screened hybrid is a single point on HSE06's structure. It is r²SCAN with a share of exact exchange that follows the sheet's calculated screening, from 5% at short range to 100% at long range. Spin–orbit coupling is only in the values that name it, which are single points with any moment along the normal. Each listed charge's lowest state in the main cell was tested by our DFT code's search for lower electronic states. A charged cell is corrected to a lone defect by our own form of the dielectric-slab correction (after Komsa and others, Phys. Rev. X 4, 031044), with r²SCAN+rVV10's static polarisabilities and the far atoms' potentials.", "lab_check_and_known_error": "This kind missed its lab check for levels, sites and ionisation energies, and passed it for the type of doping. The levels were measured by tunnelling in Mo and W dichalcogenides on substrates, while these sheets are free, and are themselves uncertain by 0.1 to 0.35 eV. With spin–orbit shifts added, HSE06's one-electron levels missed 21 measured depths by 0.30 eV on average (14% of the gap, against a mark of 10%), mostly by being shallower, and ordered 87% of clearly different pairs rightly. Its charge transition levels missed 12 by 0.29 eV (15%), the screened hybrid's by 0.27 (14%), and both ordered only 55% rightly. HSE06 had the measured type of doping in 24 of 26 cases, and the site, shape or spin in 10 of 14, some of them measured on thicker crystals, and two hosts' ionisation energies missed by 3% on average. Before doubtful measurements were set aside those were 25 of 29, 10 of 15 and, for three hosts, 6%. No formation energy was checked against a measurement. In r²SCAN+rVV10, and mostly in Mo and W dichalcogenides, a cell about twice as large moved formation energies and levels by 0.02 eV on average (under 1% of the mean energy or gap), though a shallow carrier's can move by 0.2. In that functional VASP repeated 49 formation energies to 0.02 eV on average (0.7% of their mean size), and 99 levels to under 0.01 eV (0.3% of the gap). In 59 cases from across this kind, a search with three times the starts found an HSE06 state that was over 0.1 eV lower (4% of a typical gap) at 10 of 195 charges, by up to 0.85 eV, though at none in a Mo or W dichalcogenide.", "definitions": "A defect counts as named while its guests stay near their sites and no other atom leaves its own by most of a bond. Other defects of the same atoms, such as swaps, weren't searched in full. Charge transition levels are thermodynamic, between the lowest shapes and spins found at each charge, and include the weakly screened energy of charging a sheet in vacuum. Of the band gaps, only the screened hybrid's and G₀W₀'s have that energy too, so a level just beyond another method's edge (a negative depth) can be inside a free sheet's gap. The screened hybrid's depths can be a few tenths of an eV too large, as its gap is mostly wider than G₀W₀'s and lacks spin–orbit coupling. A substrate or a dielectric would narrow the gap, and make donors and acceptors shallower. A carrier spreads over the cell if its mean weight on the outer half of the atoms is over 60% of that on all. A charge that is only such a carrier isn't counted, and a method that doesn't hold a charge has no value for its levels. A defect that is positive at mid-gap acts as a donor, and one that is negative as an acceptor, while a neutral one may still be a deep trap. There two charges are given where a level lies within 0.1 eV, and a neutral defect's spread carrier counts as given up. The screening length is 2π times the in-plane polarisability. One-electron levels are Kohn–Sham eigenvalues above that method's valence band, aligned by the far atoms with no charge correction. They're among the ten bands on either side of the last filled one, less those that spread over the cell. Without spin or spin–orbit coupling each holds two electrons. HSE06's solid reservoirs have r²SCAN+rVV10's cells, which are scaled to its own minimum unless they hold layers, chains or molecules. In a limit that is rich in one of the host's elements, the monolayer sets the other's, and no further compound is considered. A method in which the monolayer is unstable against its elements has no such limits. Heights count from the bent sheet, and nearest atoms are in Å from the defect's middle, with z along the normal. Moments are Hirshfeld's. A small v is a vacancy.", "notes": ["v_Mo(+1) is counted, in r²SCAN+rVV10 and the runs that start from it, with another shape. There: A site of Mo is empty, and around it S–S is 2.06 (×2), 2.72, 3.08 (×2) and 3.33 (×4) Å, against 3.04 and 3.30 Å in the perfect sheet. Of the host's atoms, these have drawn together: S–S from 3.04 to 2.06 Å (×2).", "v_Mo(+1) has opposed moments in HSE06, which favours them, so it may be a broken-symmetry stand-in for the true spin state. Its largest moment is 0.5 μB there, and 0.5 in r²SCAN+rVV10.", "v_Mo(0) is counted, in r²SCAN+rVV10 and the runs that start from it, with a net spin of 0 μB.", "v_Mo(0) has opposed moments in HSE06, which favours them, so it may be a broken-symmetry stand-in for the true spin state. Its largest moment is 0.8 μB there, and 0.6 in r²SCAN+rVV10.", "v_Mo(0) ended with other moments in rev-vdW-DF2 than it started with.", "v_Mo(-1) is counted, in r²SCAN+rVV10 and the runs that start from it, with another shape. There: A site of Mo is empty, and around it S–S is 2.04, 3.07 (×2), 3.30 (×4) and 3.79 (×2) Å, against 3.04 and 3.30 Å in the perfect sheet. Of the host's atoms, these have drawn together: S–S from 3.04 to 2.04 Å.", "v_Mo(-1) has opposed moments in HSE06, which favours them, so it may be a broken-symmetry stand-in for the true spin state. Its largest moment is 0.7 μB there, and 0.6 in r²SCAN+rVV10.", "v_Mo(-2) has opposed moments in HSE06, which favours them, so it may be a broken-symmetry stand-in for the true spin state. Its largest moment is 0.7 μB there, and 0.0 in r²SCAN+rVV10, where a search found a state only 10 meV lower, probably with moments.", "In HSE06 the level to the charge +2 lies well inside the valence band, and isn't listed.", "In HSE06 and the screened hybrid the charge +1 is stable over less than 0.15 eV, which is within the method's error."], "host_values": {"lattice_constants_Å": {"HSE06": [3.276], "r²SCAN+rVV10": [3.299], "rev-vdW-DF2": [3.297]}, "bonds_in_HSE06_Å": {"Mo–S": [2.42]}, "band_gap_eV": {"HSE06": 1.29, "screened hybrid": 1.76, "r²SCAN+rVV10": 0.88, "rev-vdW-DF2": 0.9, "r²SCAN+rVV10 with spin–orbit coupling": 0.88}, "valence_band_from_the_vacuum_eV": {"HSE06": -6.16, "screened hybrid": -6.36, "r²SCAN+rVV10": -5.9, "rev-vdW-DF2": -5.94, "r²SCAN+rVV10 with spin–orbit coupling": -5.9}, "static_screening_length_in_r²SCAN+rVV10_Å": 46.4, "formation_energy_eV_per_formula_unit": {"HSE06": -2.77, "r²SCAN+rVV10": -2.63, "rev-vdW-DF2": -2.54}}, "formation_energy_when_neutral_eV": {"caution": "Some of these results are doubtful; see the notes after them.", "from bcc Mo": {"HSE06": 6.47, "r²SCAN+rVV10": 6.38, "rev-vdW-DF2": 6.35}, "Mo-rich": {"HSE06": 6.47, "r²SCAN+rVV10": 6.38, "rev-vdW-DF2": 6.35}, "S-rich": {"HSE06": 3.69, "r²SCAN+rVV10": 3.75, "rev-vdW-DF2": 3.81}, "notes_on_the_results": {"caution": ["At the charge 0, r²SCAN+rVV10 has another shape or spin than HSE06, and rev-vdW-DF2 starts from that."]}}, "charge_with_the_Fermi_level_at_mid_gap": {"HSE06": "0", "screened hybrid": "0", "r²SCAN+rVV10": "0", "rev-vdW-DF2": "0 or -1"}, "charges_stable_within_the_gap": {"HSE06": [1, 0, -1], "screened hybrid": [1, 0, -1]}, "charge_transition_levels": [{"transition": "(+1/0)", "caution": "Some of these results are doubtful; see the notes after them.", "from_the_vacuum_eV": {"HSE06": -6.12, "screened hybrid": -6.26, "r²SCAN+rVV10": -6.31, "rev-vdW-DF2": -6.34, "r²SCAN+rVV10 with spin–orbit coupling": -6.31}, "above_the_valence_band_eV": {"HSE06": 0.03, "screened hybrid": 0.1, "r²SCAN+rVV10": -0.41, "rev-vdW-DF2": -0.4, "r²SCAN+rVV10 with spin–orbit coupling": -0.41}, "below_the_conduction_band_eV": {"HSE06": 1.25, "screened hybrid": 1.66, "r²SCAN+rVV10": 1.29, "rev-vdW-DF2": 1.31, "r²SCAN+rVV10 with spin–orbit coupling": 1.29}, "notes_on_the_results": {"caution": ["At the charge +1, r²SCAN+rVV10 has another shape or spin than HSE06, and rev-vdW-DF2 starts from that. At the charge 0, r²SCAN+rVV10 has another shape or spin than HSE06, and rev-vdW-DF2 starts from that. At the charge +1 the carrier is lower when spread over the cell in r²SCAN+rVV10, where a higher state that holds it is counted."]}}, {"transition": "(0/-1)", "from_the_vacuum_eV": {"HSE06": -5.31, "screened hybrid": -5.31, "r²SCAN+rVV10": -5.34, "rev-vdW-DF2": -5.45, "r²SCAN+rVV10 with spin–orbit coupling": -5.34}, "above_the_valence_band_eV": {"HSE06": 0.84, "screened hybrid": 1.06, "r²SCAN+rVV10": 0.57, "rev-vdW-DF2": 0.49, "r²SCAN+rVV10 with spin–orbit coupling": 0.56}, "below_the_conduction_band_eV": {"HSE06": 0.44, "screened hybrid": 0.7, "r²SCAN+rVV10": 0.31, "rev-vdW-DF2": 0.41, "r²SCAN+rVV10 with spin–orbit coupling": 0.31}, "notes_on_the_results": {"caution": ["At the charge 0, r²SCAN+rVV10 has another shape or spin than HSE06, and rev-vdW-DF2 starts from that. At the charge -1, r²SCAN+rVV10 has another shape or spin than HSE06, and rev-vdW-DF2 starts from that."]}}, {"transition": "(-1/-2)", "caution": "Some of these results are doubtful; see the notes after them.", "from_the_vacuum_eV": {"HSE06": -4.32, "screened hybrid": -4.48, "r²SCAN+rVV10": -4.45, "rev-vdW-DF2": -4.56, "r²SCAN+rVV10 with spin–orbit coupling": -4.44}, "above_the_valence_band_eV": {"HSE06": 1.83, "screened hybrid": 1.88, "r²SCAN+rVV10": 1.46, "rev-vdW-DF2": 1.38, "r²SCAN+rVV10 with spin–orbit coupling": 1.46}, "below_the_conduction_band_eV": {"HSE06": -0.55, "screened hybrid": -0.12, "r²SCAN+rVV10": -0.58, "rev-vdW-DF2": -0.48, "r²SCAN+rVV10 with spin–orbit coupling": -0.58}, "notes_on_the_results": {"caution": ["At the charge -1, r²SCAN+rVV10 has another shape or spin than HSE06, and rev-vdW-DF2 starts from that."]}}], "agreement_of_the_methods": "HSE06, r²SCAN+rVV10 and rev-vdW-DF2 agree on the sign of the formation energy from the elements, and span 0.12 eV, or 2% of the largest. HSE06, screened hybrid, r²SCAN+rVV10 and rev-vdW-DF2 agree on its charge at mid-gap, though a level lies close to there. From the vacuum, the 4 functionals' (+1/0) levels span 0.22 eV, or 17% of HSE06's gap. From the vacuum, the 4 functionals' (0/-1) levels span 0.14 eV, or 11% of HSE06's gap. From the vacuum, the 4 functionals' (-1/-2) levels span 0.24 eV, or 19% of HSE06's gap.", "states": [{"charge": 1, "method": "HSE06", "net_spin_μB": 1, "structure": "A site of Mo is empty, and around it S–S is 2.06 (×3), 3.14 (×4) and 3.16 (×2) Å, against 3.02 and 3.28 Å in the perfect sheet. Of the host's atoms, these have drawn together: S–S from 3.02 to 2.05 Å and S–S from 3.02 to 2.06 Å (×2).", "largest_moments_μB": ["Mo 0.52", "Mo -0.50", "Mo 0.49", "Mo -0.49", "Mo 0.49", "Mo 0.42", "Mo -0.06"], "one_electron_levels_in_the_gap_eV": {"HSE06": ["0.91: up, empty, 76% on Mo, 24% on S", "1.23: up, empty, 69% on Mo, 31% on S", "0.52: down, empty, 70% on Mo, 30% on S"], "r²SCAN+rVV10 with spin–orbit coupling": ["0.18: empty", "0.24 (×2): empty", "0.69 (×2): empty"]}, "charge_correction_eV": 0.82, "nearest_atoms": ["S -1.56 -0.90 -1.02", "S -1.56 -0.90 1.03", "S 1.57 -0.92 1.02", "S 0.00 1.82 1.03", "S 1.57 -0.92 -1.03", "S 0.00 1.83 -1.03", "Mo -3.53 0.07 0.00", "Mo -1.70 -3.10 0.00", "Mo -1.84 3.02 0.00", "Mo 1.70 -3.10 0.00", "Mo 3.54 0.03 0.00", "Mo 1.80 3.05 0.00"], "next_states_found": [{"higher_by_eV": {"HSE06": 0.21}, "net_spin_μB": 1, "structure": "A site of Mo is empty, and around it S–S is 2.05 (×2), 2.70, 3.08 (×2) and 3.33 (×4) Å, against 3.02 and 3.28 Å in the perfect sheet. Of the host's atoms, these have drawn together: S–S from 3.02 to 2.05 Å (×2). Its moments are opposed (a broken-symmetry state), so this isn't a true gap between multiplets."}, {"higher_by_eV": {"HSE06": 0.21}, "net_spin_μB": 1, "structure": "A site of Mo is empty, and around it S–S is 2.06 (×2), 3.07 (×3) and 3.48 (×4) Å, against 3.02 and 3.28 Å in the perfect sheet. Of the host's atoms, these have drawn together: S–S from 3.02 to 2.06 Å (×2). Its moments are opposed (a broken-symmetry state), so this isn't a true gap between multiplets."}]}, {"charge": 0, "method": "HSE06", "net_spin_μB": 2, "structure": "A site of Mo is empty, and around it S–S is 2.04 (×2), 3.04 (×2), 3.08 and 3.48 (×4) Å, against 3.02 and 3.28 Å in the perfect sheet. Of the host's atoms, these have drawn together: S–S from 3.02 to 2.04 Å and S–S from 3.02 to 2.05 Å.", "largest_moments_μB": ["Mo 0.77", "Mo 0.75", "Mo -0.44", "Mo 0.40", "Mo 0.18", "Mo 0.18", "Mo -0.06"], "one_electron_levels_in_the_gap_eV": {"HSE06": ["1.06: up, empty, 79% on Mo, 21% on S", "0.83: down, empty, 72% on Mo, 28% on S", "1.23: down, empty, 69% on Mo, 31% on S"], "r²SCAN+rVV10 with spin–orbit coupling": ["0.43 (×2): empty"]}, "nearest_atoms": ["S 1.51 -0.88 -1.02", "S 1.51 -0.88 1.02", "S 0.00 1.76 1.02", "S 0.00 1.76 -1.02", "S -1.91 -1.10 1.54", "S -1.91 -1.10 -1.54", "Mo -3.41 -0.11 0.00", "Mo -1.80 -2.90 0.00", "Mo 3.50 0.07 0.00", "Mo 1.82 3.00 0.00", "Mo 1.75 -3.05 0.00", "Mo -1.77 3.05 0.00"], "next_states_found": [{"higher_by_eV": {"HSE06": 0.31}, "net_spin_μB": 2, "structure": "A site of Mo is empty, and around it S–S is 2.04, 3.07 (×2), 3.35 (×2), 3.37 (×2) and 3.83 (×2) Å, against 3.02 and 3.28 Å in the perfect sheet. Of the host's atoms, these have drawn together: S–S from 3.02 to 2.04 Å."}, {"higher_by_eV": {"HSE06": 0.31}, "net_spin_μB": 0, "structure": "A site of Mo is empty, and around it S–S is 2.04, 3.08 (×2), 3.35 (×2), 3.37 (×2) and 3.83 (×2) Å, against 3.02 and 3.28 Å in the perfect sheet. Of the host's atoms, these have drawn together: S–S from 3.02 to 2.04 Å. Its moments are opposed (a broken-symmetry state), so this isn't a true gap between multiplets."}]}, {"charge": -1, "method": "HSE06", "net_spin_μB": 1, "structure": "A site of Mo is empty, and around it S–S is 2.04 (×2), 3.01 (×2), 3.03 and 3.42 (×4) Å, against 3.02 and 3.28 Å in the perfect sheet. Of the host's atoms, these have drawn together: S–S from 3.02 to 2.04 Å (×2).", "largest_moments_μB": ["Mo 0.72", "Mo 0.72", "Mo -0.35", "Mo -0.34", "S 0.08", "S 0.08", "Mo 0.07"], "one_electron_levels_in_the_gap_eV": {"HSE06": ["0.04: down, filled, 92% on S, 8% on Mo", "0.18: down, filled, 71% on Mo, 29% on S", "1.22: down, empty, 65% on Mo, 35% on S"], "r²SCAN+rVV10 with spin–orbit coupling": ["0.06: filled", "0.54: empty", "0.67: empty", "0.76: empty"]}, "charge_correction_eV": 0.62, "nearest_atoms": ["S 0.00 1.75 1.02", "S 1.51 -0.87 1.02", "S 1.51 -0.87 -1.02", "S 0.00 1.75 -1.02", "S -1.87 -1.08 -1.50", "S -1.87 -1.08 1.51", "Mo -3.41 -0.10 0.00", "Mo -1.79 -2.90 0.00", "Mo 3.49 0.09 0.00", "Mo 1.83 2.98 0.00", "Mo 1.74 -3.05 0.00", "Mo -1.77 3.04 0.00"], "next_states_found": [{"higher_by_eV": {"HSE06": 0.18}, "net_spin_μB": 1, "structure": "A site of Mo is empty, and around it S–S is 2.03, 3.06 (×2), 3.33 (×4) and 3.80 (×2) Å, against 3.02 and 3.28 Å in the perfect sheet. Of the host's atoms, these have drawn together: S–S from 3.02 to 2.03 Å. Its moments are opposed (a broken-symmetry state), so this isn't a true gap between multiplets."}, {"higher_by_eV": {"HSE06": 0.29}, "net_spin_μB": 3, "structure": "A site of Mo is empty, and around it S–S is 2.04, 3.07 (×2), 3.36 (×4) and 3.80 (×2) Å, against 3.02 and 3.28 Å in the perfect sheet. Of the host's atoms, these have drawn together: S–S from 3.02 to 2.04 Å."}]}, {"charge": -2, "method": "HSE06", "net_spin_μB": 0, "structure": "A site of Mo is empty, and around it S–S is 2.03, 3.03 (×2), 3.31 (×4) and 3.78 (×2) Å, against 3.02 and 3.28 Å in the perfect sheet. Of the host's atoms, these have drawn together: S–S from 3.02 to 2.03 Å.", "largest_moments_μB": ["Mo 0.71", "Mo -0.71", "Mo 0.38", "Mo -0.38", "Mo 0.35", "Mo -0.35", "S -0.07"], "one_electron_levels_in_the_gap_eV": {"HSE06": ["0.11: up, filled, 93% on S, 7% on Mo", "0.28: up, filled, 69% on Mo, 31% on S", "0.11: down, filled, 93% on S, 7% on Mo", "0.28: down, filled, 69% on Mo, 32% on S"], "r²SCAN+rVV10 with spin–orbit coupling": ["0.08 (×2): filled", "0.14 (×2): filled", "0.32 (×2): filled", "0.86 (×2): empty"]}, "charge_correction_eV": 2.76, "nearest_atoms": ["S 0.00 1.63 -1.01", "S 0.00 1.63 1.02", "S -1.89 -1.04 -1.51", "S 1.89 -1.04 1.51", "S -1.89 -1.04 1.52", "S 1.89 -1.04 -1.52", "Mo 1.79 -2.83 0.00", "Mo -1.79 -2.83 0.00", "Mo 3.43 -0.07 0.00", "Mo -3.43 -0.07 0.00", "Mo -1.75 2.98 0.00", "Mo 1.75 2.98 0.00"], "next_states_found": [{"higher_by_eV": {"HSE06": 0.11}, "net_spin_μB": 2, "structure": "A site of Mo is empty, and around it S–S is 2.03, 3.04 (×2), 3.31 (×4) and 3.76 (×2) Å, against 3.02 and 3.28 Å in the perfect sheet. Of the host's atoms, these have drawn together: S–S from 3.02 to 2.03 Å. Its moments are opposed (a broken-symmetry state), so this isn't a true gap between multiplets."}, {"higher_by_eV": {"HSE06": 0.15}, "net_spin_μB": 0, "structure": "A site of Mo is empty, and around it S–S is 2.02, 3.04 (×2), 3.27 (×4) and 3.80 (×2) Å, against 3.02 and 3.28 Å in the perfect sheet. Of the host's atoms, these have drawn together: S–S from 3.02 to 2.02 Å."}]}], "lowest_neutral_shapes_of_the_search": [{"method": "r²SCAN+rVV10, roughly, in the small cell", "above_the_lowest_eV": 0.0, "net_spin_μB": 0, "structure": "A site of Mo is empty, and around it S–S is 2.05 (×2), 3.00 (×2), 3.03 and 3.37 (×4) Å, against 3.04 and 3.30 Å in the perfect sheet. Of the host's atoms, these have drawn together: S–S from 3.04 to 2.05 Å (×2)."}, {"method": "r²SCAN+rVV10, roughly, in the small cell", "above_the_lowest_eV": 0.05, "net_spin_μB": 2, "structure": "A site of Mo is empty, and around it S–S is 2.06, 3.09 (×2), 3.29 (×2), 3.30 (×2) and 3.74 (×2) Å, against 3.04 and 3.30 Å in the perfect sheet. Of the host's atoms, these have drawn together: S–S from 3.04 to 2.06 Å."}, {"method": "r²SCAN+rVV10, roughly, in the small cell", "above_the_lowest_eV": 0.14, "net_spin_μB": 0, "structure": "A site of Mo is empty, and around it S–S is 2.03, 3.06 (×2), 3.21, 3.23, 3.26 (×2), 3.64 and 3.72 Å, against 3.04 and 3.30 Å in the perfect sheet. Of the host's atoms, these have drawn together: S–S from 3.04 to 2.03 Å."}, {"method": "r²SCAN+rVV10, roughly, in the small cell", "above_the_lowest_eV": 0.34, "net_spin_μB": 0, "structure": "A site of Mo is empty, and around it S–S is 3.06 (×2), 3.09, 3.59 (×2), 3.62 (×3) and 3.64 Å, against 3.04 and 3.30 Å in the perfect sheet."}], "run_times": ["r²SCAN+rVV10 single point in our DFT code (48 atoms): 20 s on 4 vCPUs (AMD EPYC).", "r²SCAN+rVV10 rough relaxations of the search, up to eight in turn, in our DFT code, 23 runs (47 atoms): 50 to 2,192 s each on 4 vCPUs (AMD EPYC, Intel Xeon).", "relaxations with a learned potential, and not DFT (47 atoms): 14 s on one shared H100.", "relaxations with the learned potential PET-MAD, and not DFT (47 atoms): 70 s on 16 vCPUs (Intel Xeon).", "r²SCAN+rVV10 single point in our DFT code, 6 runs (107 to 108 atoms): 23 to 170 s each on 16 vCPUs (AMD EPYC, Intel Xeon).", "r²SCAN+rVV10 relaxation in our DFT code, 22 runs (107 atoms): 41 to 332 s each on 16 vCPUs (AMD EPYC, AMD EPYC 9755, Intel Xeon, Intel Xeon 6975P-C).", "HSE06 single point in our DFT code (108 atoms): 11 s on one H200.", "HSE06 relaxation in our DFT code, 24 runs (107 atoms): 194 to 1,564 s each on 16 vCPUs (AMD EPYC, AMD EPYC 9755, Intel Xeon, Intel Xeon Platinum 8488C).", "HSE06 search for a lower electronic state in our DFT code, 5 runs (107 atoms): 733 to 2,663 s each on 32 vCPUs (AMD EPYC, Intel Xeon).", "screened hybrid single point in our DFT code (108 atoms): 22 s on one H200.", "screened hybrid single point with a search for a lower electronic state in our DFT code, 5 runs (107 atoms): 91 to 134 s each on one H100.", "rev-vdW-DF2 single point in our DFT code (108 atoms): 31 s on 16 vCPUs (AMD EPYC).", "rev-vdW-DF2 relaxation with a search for a lower electronic state in our DFT code, 5 runs (107 atoms): 83 to 597 s each on 16 vCPUs (AMD EPYC, Intel Xeon).", "r²SCAN+rVV10 search for a lower electronic state in our DFT code, 7 runs (107 atoms): 193 to 946 s each on 16 vCPUs (AMD EPYC, Intel Xeon).", "r²SCAN+rVV10 spin–orbit single point in our DFT code (108 atoms): 16 s on one H200.", "r²SCAN+rVV10 spin–orbit single point with a search for a lower electronic state in our DFT code, 4 runs (107 atoms): 19 to 46 s each on one H100."]}